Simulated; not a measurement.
{"formula": "MgZnGeO4", "space_group": "Imma", "property": "elastic stiffness", "method": {"name": "r²SCAN, from the stresses under strains of about 1% with the atoms relaxed, at 0 K", "program": "dft", "known_error": "In our tests of r²SCAN on semiconductors and insulators without moments, the bulk modulus was typically 6% from the measured one (167 crystals), and the shear modulus 4%, mostly too high (57)."}, "notes": ["The constants are the independent ones, in Voigt's notation, with x along a and y in the plane of a and b.", "The first three moduli are a polycrystal's, as Hill's means of Reuss's and Voigt's bounds, and they give the sound speeds and the Debye temperature. The hydrostatic bulk modulus is a single crystal's, in the limit of zero pressure. The minimum conductivity is Cahill's estimate of what vibrations alone would carry in the same solid fully disordered, at high temperature, and isn't the crystal's.", "An elastically stable crystal can still have unstable vibrations.", "The remaining notes are on the crystal's structure and ground state.", "The gap in r²SCAN is typically 20 to 30% too narrow, by our tests."], "caution": "The crystal's structure or ground state is in some doubt; see the notes after the results.", "structure": {"cell": {"a": 5.835, "b": 5.892, "c": 8.286}, "sites": [["Mg", "4a", 0, 0, 0], ["Zn", "4c", 0.25, 0.25, 0.25], ["Ge", "4e", 0, 0.25, 0.6244], ["O", "8h", 0, 0.0044, 0.7501], ["O", "8i", 0.2493, 0.25, 0.998]], "relaxed_in": "r²SCAN", "starting_structure": "a calculated one from the Alexandria database"}, "values": {"bulk_modulus_GPa": 186, "shear_modulus_GPa": 91.5, "young_modulus_GPa": 236, "poisson_ratio": 0.29, "elastically_stable": true, "elastic_constants_GPa": {"C11": 319, "C12": 101, "C13": 133, "C22": 314, "C23": 143, "C33": 281, "C44": 109, "C55": 109, "C66": 70.5}, "density_g_per_cm3": 5.28, "hydrostatic_bulk_modulus_GPa": 186, "bulk_modulus_bounds_GPa": [186, 186], "shear_modulus_bounds_GPa": [89.4, 93.5], "universal_anisotropy_index": 0.23, "bulk_over_shear_modulus": 2.03, "young_moduli_along_x_y_z_GPa": [251, 237, 189], "linear_compressibilities_along_x_y_z_per_TPa": [1.82, 1.78, 1.78], "longitudinal_sound_speed_km_per_s": 7.63, "transverse_sound_speed_km_per_s": 4.16, "mean_sound_speed_km_per_s": 4.64, "debye_temperature_K": 638, "minimum_lattice_thermal_conductivity_W_per_m_K": 1.9}, "ground_state": {"method": "r²SCAN", "program": "dft", "energy_above_hull_meV_per_atom": 33, "magnetic_order": "none"}, "notes_on_the_results": {"notes": ["The remaining notes are on the crystal's structure and ground state.", "The crystal lies 33 meV per atom above another structure of this formula, one from OQMD in space group P4_122."]}, "run_times": {"this_property": ["r²SCAN relaxation in a fixed cell for the elastic constants, 6 runs (14 atoms, 5×5×5 k-mesh, 4 steps): 9 to 11 s each on 16 vCPUs (AMD EPYC), summing to 61 s."]}}